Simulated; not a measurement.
{"formula": "Bi2PuO6", "space_group": "Immm", "property": "magnetic ground state among collinear orders", "method": {"name": "r²SCAN", "program": "dft", "known_error": "On compounds of Ce, Yb and the actinides in our tests, it told rightly whether a magnet has a net moment or is an antiferromagnet in 29 of 41, and gave moments to 30 of 43 that have no magnetic order."}, "notes": ["The moments are spins alone, and a site's is that within a sphere whose radius is about 0.4 of its atom's shortest bond.", "A label such as O1 counts that element's sites, in the structure's order.", "The values with spin–orbit coupling rest on a further run, with no atom moved and the spins started along c. All the others leave it out. A small change in an actinide's spin doesn't show that the coupling matters little.", "The polarisation is averaged over about 0.1 eV.", "A partly filled 5f shell has several states in r²SCAN, and a calculation can end in one that is up to 0.1 eV per atom above the lowest, with another gap and another ranking of the magnetic orders.", "The moments on plutonium are the spins alone, without the orbital moment, which opposes the spin and is usually as large or larger. The real moments on plutonium, and their order, may be quite different, or they may vanish.", "The fillings of the 5f orbitals in these states weren't compared, so some of the difference between them may not be a coupling of the spins.", "r²SCAN can give a metal moments that are too large, or that the real one lacks, and can choose the wrong order."], "caution": "Some of these results are doubtful; see the notes after them.", "structure": {"cell": {"a": 3.894, "b": 5.44, "c": 11.347}, "sites": [["Bi", "4i", 0, 0, 0.336], ["Pu", "2a", 0, 0, 0], ["O", "4h", 0, 0.2672, 0.5], ["O", "8l", 0, 0.242, 0.1565]], "relaxed_in": "r²SCAN", "starting_structure": "a calculated one from the Open Quantum Materials Database"}, "values": {"magnetic_order": "ferromagnetic", "kind_of_order_is_decided_in_this_method": true, "net_moment_μB_per_formula_unit": 2.22, "magnetisation_T": 0.22, "site_moments_μB": {"Bi": -0.04, "Pu": 2.84, "O1": -0.13, "O2": -0.16}, "spin_polarisation_at_fermi_level_percent": 30, "with_spin_orbit": {"sizes_of_spin_moments_μB": {"Pu": 2.66, "O": 0.13}, "net_spin_moment_μB_per_formula_unit": 2.15}, "without_it_on_the_same_k_points": {"sizes_of_spin_moments_μB": {"Pu": 2.85, "O": 0.14}, "net_spin_moment_μB_per_formula_unit": 2.27}, "list_of_orders": [{"order": "parallel spins", "energy_meV_per_magnetic_atom": 0}, {"order": "spins opposed in none of the Pu–Pu pairs at 3.89 Å, none at 5.44 Å and half at 6.59 Å", "energy_meV_per_magnetic_atom": 19.4}, {"order": "spins opposed in none of the Pu–Pu pairs at 3.89 Å, none at 5.44 Å and all at 6.59 Å", "energy_meV_per_magnetic_atom": 37}, {"order": "spins opposed in all of the Pu–Pu pairs at 3.89 Å, all at 5.44 Å and half at 6.59 Å", "energy_meV_per_magnetic_atom": 84}]}, "ground_state": {"method": "r²SCAN", "program": "dft", "energy_above_hull_meV_per_atom": 63}, "notes_on_the_results": {"notes": ["By their coarse meshes of k-points, the list's energies can be several meV off.", "The crystal lies 63 meV per atom above another structure of this formula, one built by analogy with a form of Bi₂MoO₆, in space group Pca2_1.", "This is the lowest state found from seven collinear starts. The list's distances and energies, per Pu, are from rougher runs with fewer k-points, on the structure relaxed from parallel spins. With the two compared states relaxed and with the full k-points, the best other state of short period (spins opposed in none of the pairs at 3.89 Å, none at 5.44 Å and all at 6.59 Å) lies 35 meV per Pu higher. An order that turns over less often, as with two layers up and two down, or unevenly, as with one spin in four, lies closer to parallel spins, at +18.2 meV per Pu with the full k-points, but isn't counted as the best other state. The list leaves out further states, from +84 up.", "It isn't a half-metal: the minority spin has a gap of 1.56 eV, but the Fermi level lies 0.28 eV below it. r²SCAN puts the filled 5f levels of plutonium too high and the empty ones too low, which can close a gap, and then makes its magnetic order and spin polarisation unreliable. Such salts are usually insulators, so the real crystal may well have a gap."]}}